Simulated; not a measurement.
{"series": "Adatoms on two layers of pseudomorphic Ru on Ta(110)", "what_changes": "the adatom", "about": "These values are gathered from the members' own records, and the series may have further members that aren't given here. A pair of members is compared in the methods that have both. The methods disagree on it if two put it in opposite orders, each by more than any stated margin, and it's otherwise too close to tell if one is within that margin. Signs are counted likewise. A percentage is null where the mean size is within the margin. Agreement between methods doesn't show that they're right.", "quantities": [{"quantity": "barrier for hopping, in the easiest direction, in eV", "methods_and_checks": ["Plane-wave PAW in the DFT code. Sites and paths were searched on a learned potential that was corrected to each member's first method, and were converged in every semilocal one, while any hybrid's values are single points. A barrier for hopping is the highest saddle on the lowest route that was found from the adatom's lowest site to a copy of it, less that site's energy. On flat faces, mostly of metals, r²SCAN+rVV10's barriers have a median error of 26% against 87 measurements, which misses our mark of 20%. No strained, capped, alloyed or partly covered metal was among them."], "members": [{"member": "Co", "note": "Its own record lists a doubt. In PBEsol and r²SCAN+rVV10 its slab has a lower, reconstructed top layer, from which any adsorption energy counts.", "PBEsol": 0.413, "RPBE": 0.307}, {"member": "Mo", "note": "Its own record lists a doubt, and the adatom is only metastable on the surface. A rearranged structure has an adsorption energy of -6.99 eV in PBEsol. In PBEsol and r²SCAN+rVV10 its slab has a lower, reconstructed top layer, from which any adsorption energy counts.", "PBEsol": 0.548, "RPBE": 0.512}, {"member": "Ru", "note": "Its own record lists a doubt. In PBEsol and r²SCAN+rVV10 its slab has a lower, reconstructed top layer, from which any adsorption energy counts.", "PBEsol": 0.491, "RPBE": 0.409}], "agreement": {"margin": 0.02, "RPBE against PBEsol": {"on_each_member's_sign": {"agree": 3, "disagree": 0}, "on_each_pair's_order": {"agree": 3, "disagree": 0}, "mean_difference": -0.0747, "mean_absolute_difference_as_percent_of_the_mean_size": 15.4, "mean_absolute_difference_in_changes_between_members_as_percent_of_their_mean_size": 51.9}}}, {"quantity": "barrier for hopping, in any other direction, in eV", "methods_and_checks": ["Plane-wave PAW in the DFT code. Sites and paths were searched on a learned potential that was corrected to each member's first method, and were converged in every semilocal one, while any hybrid's values are single points. A barrier for hopping is the highest saddle on the lowest route that was found from the adatom's lowest site to a copy of it, less that site's energy. On flat faces, mostly of metals, r²SCAN+rVV10's barriers have a median error of 26% against 87 measurements, which misses our mark of 20%. No strained, capped, alloyed or partly covered metal was among them."], "members": [{"member": "Co", "note": "Its own record lists a doubt. In PBEsol and r²SCAN+rVV10 its slab has a lower, reconstructed top layer, from which any adsorption energy counts.", "PBEsol": 1.026, "RPBE": 0.971}, {"member": "Mo", "note": "Its own record lists a doubt, and the adatom is only metastable on the surface. A rearranged structure has an adsorption energy of -6.99 eV in PBEsol. In PBEsol and r²SCAN+rVV10 its slab has a lower, reconstructed top layer, from which any adsorption energy counts.", "RPBE": 1.162}, {"member": "Ru", "note": "Its own record lists a doubt. In PBEsol and r²SCAN+rVV10 its slab has a lower, reconstructed top layer, from which any adsorption energy counts.", "RPBE": 1.135}]}, {"quantity": "barrier for exchange with a surface atom, in eV", "methods_and_checks": ["Plane-wave PAW in the DFT code. Sites and paths were searched on a learned potential that was corrected to each member's first method, and were converged in every semilocal one, while any hybrid's values are single points. In an exchange the adatom takes a surface atom's place, and that atom becomes the adatom. On flat faces, mostly of metals, r²SCAN+rVV10's barriers have a median error of 26% against 87 measurements, which misses our mark of 20%. No strained, capped, alloyed or partly covered metal was among them."], "members": [{"member": "Co", "note": "Its own record lists a doubt. In PBEsol and r²SCAN+rVV10 its slab has a lower, reconstructed top layer, from which any adsorption energy counts.", "RPBE": 1.014}, {"member": "Mo", "note": "Its own record lists a doubt, and the adatom is only metastable on the surface. A rearranged structure has an adsorption energy of -6.99 eV in PBEsol. In PBEsol and r²SCAN+rVV10 its slab has a lower, reconstructed top layer, from which any adsorption energy counts.", "RPBE": 0.89}, {"member": "Ru", "note": "Its own record lists a doubt. In PBEsol and r²SCAN+rVV10 its slab has a lower, reconstructed top layer, from which any adsorption energy counts.", "RPBE": 0.796}]}, {"quantity": "adsorption energy, in eV", "methods_and_checks": ["Plane-wave PAW in the DFT code. Sites and paths were searched on a learned potential that was corrected to each member's first method, and were converged in every semilocal one, while any hybrid's values are single points. An adsorption energy is from the clean slab and the free atom, and is negative where the atom binds. Against 26 measured adsorption energies of metal atoms, nearly all on metals, r²SCAN+rVV10's median error is 26% (0.53 eV; always guessing the measured median gives 15%), and it binds too strongly in 21. That misses our mark of 10%."], "members": [{"member": "Co", "note": "Its own record lists a doubt. In PBEsol and r²SCAN+rVV10 its slab has a lower, reconstructed top layer, from which any adsorption energy counts.", "PBEsol": -5.504, "r²SCAN+rVV10": -4.675, "RPBE": -4.04}, {"member": "Mo", "note": "Its own record lists a doubt, and the adatom is only metastable on the surface. A rearranged structure has an adsorption energy of -6.99 eV in PBEsol. In PBEsol and r²SCAN+rVV10 its slab has a lower, reconstructed top layer, from which any adsorption energy counts.", "PBEsol": -6.831, "RPBE": -5.282}, {"member": "Ru", "note": "Its own record lists a doubt. In PBEsol and r²SCAN+rVV10 its slab has a lower, reconstructed top layer, from which any adsorption energy counts.", "PBEsol": -7.16, "r²SCAN+rVV10": -6.052, "RPBE": -5.427}, {"member": "W", "note": "Its own record lists a doubt, and the adatom is only metastable on the surface. A rearranged structure has an adsorption energy of -8.97 eV in PBEsol. In PBEsol and r²SCAN+rVV10 its slab has a lower, reconstructed top layer, from which any adsorption energy counts.", "PBEsol": -8.493, "RPBE": -6.918}], "agreement": {"margin": 0.02, "all methods": {"on_each_member's_sign": {"agree": 4, "disagree": 0}, "on_each_pair's_order": {"agree": 6, "disagree": 0}}, "RPBE against PBEsol": {"on_each_member's_sign": {"agree": 4, "disagree": 0}, "on_each_pair's_order": {"agree": 6, "disagree": 0}, "mean_difference": 1.58, "mean_absolute_difference_as_percent_of_the_mean_size": 22.6, "mean_absolute_difference_in_changes_between_members_as_percent_of_their_mean_size": 9.0}, "r²SCAN+rVV10 against PBEsol": {"on_each_member's_sign": {"agree": 2, "disagree": 0}, "on_each_pair's_order": {"agree": 1, "disagree": 0}, "mean_difference": 0.969, "mean_absolute_difference_as_percent_of_the_mean_size": 15.3, "mean_absolute_difference_in_changes_between_members_as_percent_of_their_mean_size": 16.8}}}]}